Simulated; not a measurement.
{"formula": "Ba2TeBr2", "space_group": "P-3m1", "property": "relaxed structure and formation energy", "method": {"name": "r²SCAN+rVV10", "program": "dft"}, "notes": ["A learned potential took the relaxation's first steps, and DFT finished it. No distortion of lower symmetry was looked for, except any that an order of spins or orbitals brings, so the crystal may be unstable against one.", "The values with spin–orbit coupling rest on a further run, with no atom moved. All the others leave it out.", "The hull is built from a list of measured and predicted phases of these elements, in the same method. Most of those were relaxed by a learned potential and then loosely by DFT, which in a few left the potential's cell as it was.", "The formation energy is relative to bcc Ba, trigonal Te and solid Br₂.", "Our list of phases has no other structure of this formula, so none was compared.", "The gap in r²SCAN+rVV10 is typically 20 to 30% too narrow, by our tests.", "With spin–orbit coupling a gap in r²SCAN+rVV10 is usually too narrow, so it needn't be nearer the real one than the gap without."], "structure": {"cell": {"a": 5.181, "c": 8.539}, "sites": [["Ba", "2d", "1/3", "2/3", 0.2279], ["Te", "1a", 0, 0, 0], ["Br", "2d", "1/3", "2/3", 0.6278]], "relaxed_in": "r²SCAN+rVV10", "before_relaxation": {"source": "a calculated one, made by putting other elements into a structure from the Materials Project or the Crystallography Open Database and relaxing it with the learned potential PET-OMat", "space_group": "P-3m1", "cell": {"a": 5.251, "c": 8.706}, "sites": [["Ba", "2d", "1/3", "2/3", 0.2257], ["Te", "1a", 0, 0, 0], ["Br", "2d", "1/3", "2/3", 0.6292]]}}, "values": {"formation_energy_eV_per_atom": -2.347, "energy_above_hull_meV_per_atom": 32, "cohesive_energy_eV_per_atom": 4.33, "band_gap_eV": 3.21, "gap_is_direct": false, "least_direct_gap_eV": 3.36, "density_g_per_cm3": 4.7, "volume_Å3_per_atom": 39.71, "magnetic_order": "none", "formation_energy_with_spin_orbit_eV_per_atom": -2.342, "band_gap_with_spin_orbit_eV": 2.99, "least_direct_gap_with_spin_orbit_eV": 3.21, "dimensions_of_bonding": 3, "is_polar": false, "nearest_neighbours_Å": {"Ba–Br": 3.24, "Ba–Te": 3.57}, "neighbours": {"Ba": "4 Br (3 at 3.24 and 1 at 3.42 Å) and 3 Te at 3.57 Å", "Te": "6 Ba at 3.57 Å", "Br": "4 Ba (3 at 3.24 and 1 at 3.42 Å)"}, "lowest_mixture_of_other_formulas": [{"formula": "BaBr2", "space_group": "Pnma", "share_of_atoms": 0.6, "formation_energy_eV_per_atom": -2.556, "structure_is_from": "the Materials Project"}, {"formula": "BaTe", "space_group": "Fm-3m", "share_of_atoms": 0.4, "formation_energy_eV_per_atom": -2.114, "structure_is_from": "the Materials Project"}], "energy_above_that_mixture_meV_per_atom": 32}, "notes_on_the_results": {"notes": ["Through its 3 Te and 4 Br, Ba shares edges with 12 Ba, and corners with 3 Ba.", "The relaxed crystal is itself among the listed phases, one from Alexandria.", "No moments survive from a start with parallel spins.", "The band gap is indirect, from Γ to M. The least direct gap lies at M."], "on_the_method": {"known_error": "On compounds with a large volume per atom in our tests, it missed measured formation enthalpies by 0.06 eV per atom and volumes by 1.7% on average. Its competing phases and elements may have used any of our builds. Put on one zero, their energies agreed within 0.13 meV per atom in nine of ten, but about one magnetic run in fifty ended in another state."}}, "run_times": {"relaxation_and_ground_state": ["The learned potential PET-MAD, first guess at the structure, which DFT may not use (5 atoms): 12 s on 4 vCPUs (AMD EPYC).", "r²SCAN+rVV10 single point, 2 runs (5 atoms): 4 s (36 k-points) and 11 s (75 k-points, spin-polarised) on 4 vCPUs.", "r²SCAN+rVV10 relaxation, 2 runs (5 atoms): 4 s (243 k-points, 2 steps) and 8 s (75 k-points, 5 steps) on 4 vCPUs.", "r²SCAN+rVV10 single point with band energies, 2 runs (5 atoms, 75 k-points): 5 s (bands at 11 k-points) and 8 s (bands at 64 k-points) on 4 vCPUs (Intel Xeon).", "r²SCAN+rVV10+SOC single point with band energies, 2 runs (5 atoms, 36 k-points): 6 s (bands at 10 k-points) and 10 s (with a search for the band edges over many further k-points) on 4 vCPUs.", "Together these used 4.5 vCPU-minutes."]}}